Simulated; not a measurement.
{"formula": "Th2BeSiC", "space_group": "P2_1/m", "property": "orbital make-up of the electronic states", "method": {"name": "r²SCAN, with Löwdin's projections of the states", "program": "our DFT code", "known_error": "In our tests on 61 crystals, our DFT code and VASP agreed within 0.05 eV on a centre and 1 point on a share nine times in ten, but another choice of orbitals often changes a share by 10 to 60% of itself, and typically moves a centre by 0.1 eV, or by 0.3 for an early metal's d and 0.7 for a metal's p."}, "notes": ["Our DFT code projects the states on free atoms' orbitals, made orthogonal by Löwdin's method, and our own script averages over energy, so counts and shares are approximate.", "A shell's centre is the mean energy of the middle 80% of its filled states, over all its element's atoms, and its marks are the means around their 10% and 90% points. Its count includes its share of the bonds, so a formally empty shell has one too.", "Energies are from the Fermi level, and states are counted down to −12 eV, or −17 for Th 6d, Si 3p and C 2p. A shell may have gaps between its marks, so its centre is a mean and needn't be a level. Weight in a distant band can pull a mark far out, and the centre too.", "Densities of states are of both spins, and are converged to about 5%, except beside narrow peaks and in dips. Those at the Fermi level are averaged over about 0.1 eV, so beside a steep edge they take in its tail.", "The rest of the states lies in shells that aren't named, such as most elements' outer s, or in no orbital, as between the atoms. Most metals' empty p shells aren't projected on, so their neighbours' counts and shares take in part of that weight.", "The d shell of Th is wide enough to take in part of the neighbours' states, so its weight in the filled states and at the Fermi level can be too high.", "The f shell of Th is empty in the free atom, so its count is mixed in from other states, and its weight in the filled states and at the Fermi level depends much on the projection.", "These states are calculated without spin–orbit coupling, which would split Th 5f and Th 6d."], "values": {"filled_shells": {"Th 6d": {"electrons_per_atom": 2.6, "centre_eV": null, "lower_mark_eV": null, "upper_mark_eV": -0.5}, "Th 5f": {"electrons_per_atom": 0.5, "centre_eV": -1.98, "lower_mark_eV": -5.6, "upper_mark_eV": -0.4}, "Si 3p": {"electrons_per_atom": 2.9, "centre_eV": -2.3, "lower_mark_eV": -4.3, "upper_mark_eV": -1.1}, "C 2p": {"electrons_per_atom": 3.1, "centre_eV": -2.68, "lower_mark_eV": -4.2, "upper_mark_eV": -1.3}}, "states_at_the_fermi_level_per_eV_per_atom": 0.33, "mean_states_per_eV_per_atom_in_ranges_from_the_fermi_level": {"−1.5 to 0 eV": 0.52, "−0.3 to 0 eV": 0.29, "0 to 0.3 eV": 0.43, "0 to 1.5 eV": 0.58}, "shares_at_the_fermi_level_percent": {"Th 6d": 57, "Th 5f": 19, "C 2p": 5, "Si 3p": 5, "the rest": 13}, "states_at_the_fermi_level_per_eV_per_atom_of_its_element": {"Th 6d": 0.47, "Th 5f": 0.16, "Si 3p": 0.082, "C 2p": 0.086}}, "structure": {"cell": {"a": 6.407, "b": 3.864, "c": 8.393, "beta": 108.55}, "sites": [["Th", "2e", 0.2088, 0.25, 0.3909], ["Th", "2e", 0.2262, 0.25, 0.9642], ["Be", "2e", 0.543, 0.25, 0.7514], ["Si", "2e", 0.6633, 0.25, 0.2977], ["C", "2e", 0.8286, 0.25, 0.8245]], "relaxed_in": "r²SCAN", "starting_structure": "a calculated one from the Alexandria database"}, "ground_state": {"method": "r²SCAN", "program": "our DFT code", "energy_above_hull_meV_per_atom": 0, "magnetic_order": "none"}, "notes_on_the_results": {"notes": ["Part of Th 6d lies far down, among the s bands, which pull its lower mark down to −7.4 eV, and can pull its centre too, which comes out at −2.51 eV, so neither is given as a value.", "Within 1.5 eV of the Fermi level the density of states, per eV and atom and averaged over about 0.1 eV, is highest (0.85) at the upper end of that range. Within 1.5 eV of the Fermi level it is lowest (0.26) at −0.10 eV."]}, "run_times": {"this_property": ["Our DFT code, r²SCAN single point with density of states (10 atoms, 270 k-points, 1,683-point k-mesh for the density of states): 31 s on 16 vCPUs (Intel Xeon)."]}}